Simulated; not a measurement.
{"formula": "HfGaAl", "space_group": "Cmmm", "property": "relaxed structure and formation energy", "method": {"name": "r²SCAN", "program": "dft", "known_error": "On alloys and other crystals with few anions or none in our tests, it missed measured formation enthalpies by 0.05 eV per atom and volumes by 1.5% on average. Its competing phases and elements may have used any of our builds. Put on one zero, their energies agreed within 0.13 meV per atom in nine of ten, but about one magnetic run in fifty ended in another state."}, "notes": ["A learned potential took the relaxation's first steps, and DFT finished it. No distortion of lower symmetry was looked for, except any that an order of spins or orbitals brings, so the crystal may be unstable against one.", "The values with spin–orbit coupling rest on a further run, with no atom moved. All the others leave it out.", "The hull is built from a list of measured and predicted phases of these elements, in the same method. Most of those were relaxed by a learned potential and then loosely by DFT, which in a few left the potential's cell as it was.", "In our tests the cohesive energies of 22 transition metals missed by 0.4 eV per atom on average, and a compound carries its elements' errors in proportion.", "The states at the Fermi level are averaged over about 0.1 eV.", "A label such as Al1 counts that element's sites, in the structure's order.", "The formation energy is relative to hcp Hf, α-Ga and fcc Al.", "Our list of phases has no other structure of this formula, so none was compared."], "values": {"formation_energy_eV_per_atom": -0.464, "energy_above_hull_meV_per_atom": 51, "cohesive_energy_eV_per_atom": 4.73, "band_gap_eV": 0.0, "states_at_fermi_level_per_eV_per_atom": 0.27, "unenhanced_sommerfeld_coefficient_mJ_per_K2_per_mol_of_atoms": 0.64, "density_g_per_cm3": 8.85, "volume_Å3_per_atom": 17.2, "magnetic_order": "none", "formation_energy_with_spin_orbit_eV_per_atom": -0.464, "band_gap_with_spin_orbit_eV": 0.0, "states_at_fermi_level_with_spin_orbit_per_eV_per_atom": 0.27, "dimensions_of_bonding": 3, "is_polar": false, "nearest_neighbours_Å": {"Hf–Al": 2.79, "Ga–Ga": 2.83}, "neighbours": {"Hf": "4 Al (2 at 2.79 and 2 at 2.83 Å), 6 Ga (4 at 2.86 and 2 at 3.02 Å) and 2 Hf at 3.13 Å [cuboctahedron]", "Ga": "2 Ga at 2.83 Å, 6 Hf (4 at 2.86 and 2 at 3.02 Å) and 4 Al (2 at 2.94 and 2 at 2.98 Å) [cuboctahedron]", "Al1": "4 Hf at 2.79 Å, 4 Al at 2.86 Å and 4 Ga at 2.98 Å [cuboctahedron]", "Al2": "4 Hf at 2.83 Å, 4 Al at 2.86 Å and 4 Ga at 2.94 Å [cuboctahedron]"}, "lowest_mixture_of_other_formulas": [{"formula": "Hf2Ga2Al", "space_group": "Fdd2", "share_of_atoms": 0.556, "formation_energy_eV_per_atom": -0.566, "structure_is_from": "OQMD"}, {"formula": "HfGaAl2", "space_group": "I4/mmm", "share_of_atoms": 0.444, "formation_energy_eV_per_atom": -0.451, "structure_is_from": "Alexandria"}], "energy_above_that_mixture_meV_per_atom": 51}, "structure": {"cell": {"a": 3.979, "b": 12.664, "c": 4.097}, "sites": [["Hf", "4i", 0, 0.3456, 0], ["Ga", "4j", 0, 0.1708, 0.5], ["Al", "2a", 0, 0, 0], ["Al", "2c", 0.5, 0, 0.5]], "relaxed_in": "r²SCAN", "before_relaxation": {"source": "a calculated one from the Alexandria database", "space_group": "Cmmm", "cell": {"a": 4.003, "b": 12.786, "c": 4.124}, "sites": [["Hf", "4i", 0, 0.3461, 0], ["Ga", "4j", 0, 0.1717, 0.5], ["Al", "2a", 0, 0, 0], ["Al", "2c", 0.5, 0, 0.5]]}}, "notes_on_the_results": {"notes": ["No lower state came from starting with parallel spins.", "Its electrons could fill whole bands, but these overlap the next by at least 1.64 eV."]}, "run_times": {"relaxation_and_ground_state": ["The learned potential PET-MAD, first guess at the structure, which DFT may not use (6 atoms): 22 s on 4 vCPUs (Intel Xeon).", "r²SCAN single point, 5 runs (6 atoms): from 9 s (120 k-points, spin-polarised) to 16 s (864 k-points) on 4 vCPUs (AMD EPYC), summing to 59 s.", "r²SCAN relaxation (6 atoms, 378 k-points, 5 steps): 20 s on 4 vCPUs (AMD EPYC).", "r²SCAN relaxation (6 atoms, 864 k-points, 4 steps): 10 s on 16 vCPUs (AMD EPYC).", "r²SCAN single point with band energies (6 atoms, 400 k-points, bands at 352 k-points): 9 s on 16 vCPUs (AMD EPYC).", "r²SCAN single point with density of states (6 atoms, 300 k-points, 2,400-point k-mesh for the density of states): 8 s on 16 vCPUs (AMD EPYC).", "r²SCAN+SOC single point with density of states (6 atoms, 300 k-points, 2,400-point k-mesh for the density of states): 26 s on 16 vCPUs (AMD EPYC).", "Together these used 21 vCPU-minutes."]}}